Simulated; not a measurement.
{"film": "CoSi2", "face": "CoSi₂(110)", "precursor": "Co(Me-amd)2", "co_reactants": ["Si2Cl6", "H2"], "abbreviations": {"HMe-amd": "N,N'-dimethylacetamidine, C4H10N2", "Me-amd": "N,N'-dimethylacetamidinate, C4H9N2"}, "about": "A calculated cycle of thermal atomic layer deposition (ALD), in growth on one face of the film itself, so it says nothing of nucleation on another material. Its values are calculated, and use a measurement only where they say so. The precursor and the process may never have been tried, and volatility wasn't calculated. * marks an adsorbed species, (g) a gas and (s) a solid. Formulas show which atoms are joined, and no multiple bonds.", "caveat": "In rev-vdW-DF2's tests of this slab with Cl, CO and an adatom, a finer k-mesh than the energies' moved an energy of adsorption by up to 0.03 eV (1.8%), a wider cell (where the site was the same) by 0.02 eV (1.3%), and more held layers by 0.03 eV (1.8%), where the percentages are of those energies' mean size.", "series": ["Thermal ALD on CoSi₂(110) with Si2Cl6 and then H2, in which the metal's precursor changes", "Thermal ALD on CoSi₂(110) from Co(Me-amd)2, in which the co-reactant changes", "Thermal ALD from Co(Me-amd)2 and Si2Cl6 and then H2, in which the film or its face changes"], "conditions": "Co(Me-amd)2 at 10 Pa for 2 s, then Si2Cl6 at 100 Pa for 10 s, then H2 at 100 Pa for 10 s, each followed by 5 s in vacuum.", "method": {"slab": "The slab was cut from the crystal at rev-vdW-DF2's lattice (a = 5.349 Å), and is 7.6 Å thick, with its lowest 60% of atoms held and Co and Si outermost. In rev-vdW-DF2 its surface energy is 16% above that of the lowest face that was tried, (111), at chemical potentials midway between those of the film's equilibria with its two neighbouring solids.", "dft": "Plane-wave PAW DFT in our DFT code. Each adsorbed fragment and each step was calculated alone on a slab about 11 to 14 Å wide. Learned potentials proposed poses and paths, and rev-vdW-DF2 gave the structures and the adsorbates' harmonic vibrations. r²SCAN+rVV10, optB88-vdW and RPBE are single points on those. optB88-vdW is close kin to rev-vdW-DF2, so their agreement shows little. RPBE has no dispersion, and can leave a molecule unbound on those structures, which acts as a false barrier to its landing, so its kinetics means little for bulky precursors.", "network": "The steps were listed by rule: the loss of each ligand, the scissions of small fragments, chosen transfers of H and of ligands, and the ways to volatile products. A step outside that list may be faster. A metal complex or silane that any of our cycles doses is taken only in the pose in which it lands, even where a step makes it on the face. Some have a form that is lower by 0.2 to about 2 eV, so such a step can be far too slow. A larger ligand breaks down only by the one or two routes that a rough search with the learned potential PET-MAD found easiest, and takes H in one order. That choice matters: for one Ru precursor, adding other cycles' carbon fragments cut the growth 7 to 600 times, and the precursor's own deposition thousands of times.", "rates": "Harmonic transition-state theory, on the adsorbates' own modes less a saddle's lowest, with those under 50 cm⁻¹ raised to that, and ideal gases with their full entropy. There's no tunnelling, and equivalent paths count once. Diffusion and a molecule's landing in its adsorbed state are assumed to have no barrier. An atom joins or leaves a solid, with no barrier, as a bare adatom. On a flat face a lone one usually lies well above the solid, so the last ligand may leave more easily at a real step or island. A metal atom can also do so with one of the face's O, as at a kink, and in a further run with one halogen. Either can give etching, which may or may not be real. Where DFT's layers of a compound film's own elements, or of Al or Zn, gather into islands, atoms also pass straight between those and the solids, which can speed etching as well as growth, though a step's values are a lone adatom's. Other atoms first have to leave theirs.", "simulation": "Our own mean-field rate equations, with 15 sites a nm² and nothing fitted to measurements, ran from the clean face for up to 100 cycles. Residues can go on building up for thousands, so even a growth that isn't marked as still changing may later fall, or stop. By-products never return, one with a metal, Si or B but no C or H leaves no faster than its vapour pressure in that functional allows (where it isn't also a reactant, and the calculated solids and 100 Pa of O2 can make it up; RPBE's is often many powers of ten above the others', and can give false etching), and the face keeps its structure. In a cycle, residues stay on top and block the face, and a solid that their chemical potentials favour is only noted. The precursor was also run by itself, on the steps that all its cycles on this face share, and once more with its metal's carbides, nitrides, oxides and phosphides free to grow and one atomic layer of the film within reach. Any carbon of its own can also become graphite, with no barrier, in a third such run, and in no other. In those three its own O, and its N except on a nitride, are crowded as its other fragments are. No other solid has a surface of its own, so the model can miss the growth of an oxide that ends a real window. The cycles ended sooner only where they repeated exactly, or were very slow to integrate. Any others are marked as still changing if their deposit varied by over 5% plus 0.005 atoms a nm² in the last 30, unless they swing. A swing's mean can depend on the time steps. The metal and each calculated compound of the film's two elements can grow, with no barrier to nucleation or to mixing, though a bare metal atom reaches a compound only through its pure solid, and one atomic layer of the earlier film can react in each cycle, or in the whole of a reactant's run by itself. Many windows rest on that depth. Si or B that nothing takes up stays adsorbed, so its dose limits itself by assumption. Bare foreign adatoms that are under 1e-20 a site name no solid, unless the face also holds islands of them, or bare carbon chains.", "crowding": "A fragment's binding weakens as in DFT's layers of it, or of one with the same two or more atoms other than H, and steeply beyond the densest, which a small cell can make too sharp for a large ligand. Any other, and NH3, is raised by the layer's spreading pressure times its van der Waals footprint, and if it's volatile by at most its binding. Any attraction in DFT's layers is left out, unless single atoms gather into islands. A gas with a calculated vapour pressure counts as volatile above 1e-4 Pa, a sharp switch that can itself start or stop the growth. Only this cycle's own layers lend their curves, so another cycle on this face may crowd the same fragment differently. A molecule that may lie on top of the layer takes almost no room, so one that evaporates slowly can pile up past a layer. A metal complex's saddle is raised as its reactants are, and any other by the mean of its two sides. There are no hydrogen bonds between unlike species, so NH3 and H2O are hindered too much. In 5678 of our rev-vdW-DF2 calculations of a fragment or a saddle in a layer of another, made after this rule was chosen, the mean rise was 0.52 eV, and 0.80 eV by this rule, whose mean error was 0.50 eV (77% of the rises' mean size). 40% of those layers were of O, CO, Cl or F, and 75% on pure metals. A full layer can jam, since a step's products need their whole size in it, which can give a false lack of growth. Growth can be very sensitive to those sizes: making one residue 7% smaller cut one cycle's a hundredfold, and giving fragments that differ only in H their own sizes, in place of one, moved some onsets by over 200 K, in several functionals alike. The model also assumes that H crowds only H, that bare metal atoms crowd only each other, that a co-reactant's own O, N, halogen, Si, B, Al or Zn species crowd only each other (but for O beside a halide or oxide precursor), and that all the rest crowd each other. In DFT's layers those groups do crowd each other. The assumption stands in for a real layer's defects and for reactions on top of it, so the groups' amounts can add up to more than a real face holds. One further run has a single group. Where a layer was calculated in two cells, and its lone fragment binds more strongly in the wider one than in the narrower, that gain is left out, as is any smaller repulsion."}, "checks_against_measurements": ["This model missed our pass mark against published processes (70% of each outcome right, and temperatures within 50 K, better than guessing their median and 75% in order). So did an earlier version, whose cases guided its changes. It ran at its own doses, on flat faces, and is fitted to no case, but wasn't built blind to any. Growth counted, self-limited or not, at any temperature that the paper tried, unless one foreign solid stayed favoured. The figures are rev-vdW-DF2's. Its new cases are too few for a pass. Of 6 processes that grew the metal, it grew it in 3, but all of those are just old cases with one more dose. In 6 that grew an oxide or a nitride, it grew no metal, but nothing else either. For 7 precursors, its temperatures of decomposition were a mean 219 K from the published ones (42% of the absolute temperature; +162 K with its sign), or 120 K (23%; +40 K) if their carbon can become graphite, against 85 K for guessing their median. Many of the published ones are only upper bounds, and one is disputed. On the old cases, which are no test of the changes, it grew the metal in 19 of the 24 that did (RPBE in 4, and rev-vdW-DF2 in 2 if every adsorbate crowds every other), and wrongly in 3 of the 11 that didn't. It was off by 78 K (16%; +58 K) in 18 lowest reported temperatures of growth, against 47 K for guessing, and by 267 K (50%; +255 K) in 8 of decomposition, or 126 K (24%; +37 K) with graphite, against 86 K. Temperatures outside 50 to 650 °C count as those ends, and without graphite 9 of the 15 precursors didn't decompose below 650 °C. Most of the processes that grew the metal burn the ligands of Ru, Rh or Ir, and none confirms the model's growth from a chloride, or of a silicide or an aluminide.", "The model also missed our pass mark on published processes for Co, Cu, Ni, Pt, W and four nitrides, with no silicide or aluminide among them. They were listed beforehand, but the model was then changed after runs on closely related cycles, and a few weren't calculated. In rev-vdW-DF2 it grew the metal in 13 of 15 that did (7 if every adsorbate crowds every other, and 4 in RPBE), though two of those were only a Cu precursor's own decomposition. The count stayed at 13 until more of nitrogen's steps were added, which made it 14, but that came after these results had been seen, so the gain is no test. It grew the metal in just 2 of 12 more that had been set aside as poorer tests. It grew a conducting nitride in 2 of 10 that did, and only from 450 °C. Of 28 that gave an oxide, another nitride or nothing, it wrongly grew the conductor in 11 (4 with that crowding), and nothing in 14. With O₂ or O₃ as the only co-reactant, all 12 processes of Co, Cu, Ni and W really gave oxides, but it gave the metal in 7. It was off by a mean 122 K (23% of the absolute temperature; +89 K with its sign) in 11 lowest reported temperatures of growth, most of all on the nitrides, against 79 K for guessing their median. In 11 temperatures of decomposition, many only bounds and none on Cu or Ni, it was off by 264 K (51%; +264 K), or 135 K (26%; +84 K) with graphite, against 66 K. Those figures count as 650 °C the 2 that didn't grow below that, and the 7 that didn't decompose (1 with graphite).", "Against the tabulated enthalpies of 26 whole reactions of 12 precursors (halides, carbonyls and RuO₄), for each molecule of precursor, the mean absolute error was 1.57 eV (47% of the mean size) in rev-vdW-DF2, 1.59 (47%) in r²SCAN+rVV10, 1.94 (57%) in optB88-vdW and 1.76 (52%) in RPBE. Every one was too far uphill in every method, so the methods' spread doesn't show this error. VASP repeated three of them in all but RPBE, and was a further 0.05 to 0.36 eV uphill (2% to 13% of the error). In rev-vdW-DF2, 93 differences between them of over 0.3 eV (5.1 on average) were 15% off, and 95% had the right sign. So rev-vdW-DF2 missed our pass mark (0.5 eV and 15%). For 3 that burn two precursors' ligands, the mean absolute error was 5.53 eV (8.9% of the mean size) in rev-vdW-DF2, 4.46 (7.1%) in r²SCAN+rVV10, 5.67 (9.1%) in optB88-vdW and 4.88 (7.8%) in RPBE. So rev-vdW-DF2 missed our pass mark (the same).", "Against 15 barriers of small molecules on Ru, Rh, Ir and NiAl, derived from measurements (three are those of functionals that match molecular beams, one of them RPBE), the mean absolute error was 0.41 eV (46% of the mean size) in rev-vdW-DF2, 0.50 (55%) in r²SCAN+rVV10, 0.35 (39%) in optB88-vdW and 0.16 (18%) in RPBE. On average rev-vdW-DF2 put the 7 from the gas 0.56 eV (77%) too low, the 5 splittings on the surface 0.29 eV (31%) too low and the 3 recombinations 0.28 eV (22%) too high. In rev-vdW-DF2, 29 differences between them of over 0.2 eV (0.87 on average) were 58% off, and 86% had the right sign. So rev-vdW-DF2 missed our pass mark (0.2 eV and 25%, with differences under 50% off and 85% right in sign). RPBE met it. Trends between faces are barely tested. No measured case had a halogen, a precursor or a large ligand, or was on Mo or a silicide.", "Against 9 binding energies of H, O and small molecules on Ru, Rh and Ir, derived from measurements, the mean absolute error was 0.33 eV (29% of the mean size) in rev-vdW-DF2, 0.49 (43%) in r²SCAN+rVV10, 0.33 (29%) in optB88-vdW and 0.29 (25%) in RPBE. In rev-vdW-DF2, all of them were too strong. RPBE's error is mostly that of NH₃ and two alkanes, which it binds too weakly or not at all. In rev-vdW-DF2, 7 differences between them of over 0.2 eV (0.61 on average) were 25% off, and 100% had the right sign. So rev-vdW-DF2 missed our pass mark (0.2 eV and 25%, with differences under 50% off and 85% right in sign). Trends between faces are barely tested. No measured case had a halogen, a precursor or a large ligand, or was on Mo or a compound."], "this_network": {"fragments": 86, "steps": {"with a saddle": 126, "with no saddle on their lowest proposed path": 1, "dropped, since a fragment of theirs falls apart by itself": 2}, "layers": 18}, "how_steps_are_given": "Each functional's list is the reaction energy and the barrier (electronic, in eV), and log10 of the rate constant per second at 200, 300 and 400 °C. All are for the bare face, and count from reactants that lie apart, so crowding changes them. A rate is the constant times each reactant's coverage, and a landing's is for one site at its dose's pressure. The bonds and the prefactor are rev-vdW-DF2's, and the prefactor goes with the electronic barrier at 300 °C. The lists of fastest steps rank only scissions, chosen transfers and desorption, and not additions or most other reverse steps, which may be faster.", "cycle": {"simulation": "rev-vdW-DF2's at 300 °C", "outcome": "self-limited growth, off the film's composition", "its last cycle's balance for each Co atom, to two figures, without traces but with side reactions, which an endless supply of gas can make huge": "Co(Me-amd)2(g) → Co(s) + C2H4(g) + 0.89 C2H2(g) + 4 HCN(g) + 3.7 H2(g) + 0.21 CH4(g)", "route": "One closed route along that cycle's net flows, for one unit of Co. Others run beside it, so its net reaction needn't be the balance. On balance this route takes up no Si2Cl6 and H2.", "net": {"reaction": "Co(Me-amd)2(g) → Co(s) + C2H4(g) + C2H2(g) + 4 HCN(g) + 4 H2(g)", "electronic energy, and free energy at 200, 300 and 400 °C with each gas at 1 bar, in eV": {"rev-vdW-DF2": [9.06, 1.76, 0.51, -0.75], "r²SCAN+rVV10": [10.03, 2.73, 1.48, 0.22], "optB88-vdW": [8.77, 1.46, 0.22, -1.04], "RPBE": [7.52, 0.22, -1.03, -2.29]}, "agreement": "The functionals disagree on the sign at 300 °C, where they differ by up to 2.51 eV, or 310% of its mean size.", "by_other_methods": {"about": "Enthalpy at 298 K, partly from measurement. The gases and the solid's free atoms are in each method, in Gaussians, with rev-vdW-DF2's vibrations. The atoms condense by their elements' measured enthalpies of sublimation (CRC Handbook, 2000), and a compound forms from its elements in rev-vdW-DF2. It has no spin–orbit coupling, whose lowering of a heavy atom would put deposition further downhill. No rate or simulation uses it. Against the tabulated enthalpies of 12 reductions of gaseous halides and oxides by H₂, the mean absolute error was 0.46 eV (20% of the mean size) in ωB97M-V, 0.55 (23%) in ωB97M(2) and 0.35 (15%) in CCSD(T). So ωB97M-V missed our pass mark (0.5 eV and 15%). On the 26 reactions by which the slabs' methods were checked, the mean absolute error was 0.72 eV (21% of the mean size) in ωB97M-V, 0.85 (25%) in ωB97M(2) and 0.32 (9.4%) in CCSD(T). On the 3 that burn ligands, the mean absolute error was 1.68 eV (2.7% of the mean size) in ωB97M-V, 1.68 (2.7%) in ωB97M(2) and 0.32 (2.1%) in CCSD(T) (on the 1 that gave a value). No scored case had Rh or Ir. The double hybrid ωB97M(2) can break down on Ni and Co complexes: it gives 4.0 eV for Ni(CO)4 → Ni + 4 CO, over twice CCSD(T)'s 1.9. No scored case had Co.", "enthalpy_at_25_°C_eV": {"ωB97M-V": 7.37, "ωB97M(2)": 7.23}}}, "doses": [{"dose": "Co(Me-amd)2", "sum": "Co(Me-amd)2(g) → Co(s) + C2H2(g) + 2 CHCN* + 2 HCN(g) + 6 H2(g)", "steps": [{"step": "Co(Me-amd)2(g) → Co(Me-amd)2*", "rev-vdW-DF2": [-3.51, 0.0, 3.7, 3.7, 3.7], "r²SCAN+rVV10": [-3.77, 0.0, 3.7, 3.7, 3.7], "optB88-vdW": [-3.5, 0.0, 3.7, 3.7, 3.7], "RPBE": [-0.51, 0.0, -3.4, -4.2, -4.7]}, {"step": "Co(Me-amd)2* → Co(Me-amd)* + Me-amd*", "note": "Its top is the highest of several saddles.", "rev-vdW-DF2": [-2.48, 0.5, 7.1, 8.0, 8.7], "r²SCAN+rVV10": [-2.49, 0.63, 5.7, 6.9, 7.7], "optB88-vdW": [-2.38, 0.57, 6.4, 7.4, 8.2], "RPBE": [-3.14, 0.63, 5.7, 6.8, 7.7], "bonds_at_the_saddle": "Co–N 1.96 Å", "log10_prefactor": 12.4}, {"step": "Co(Me-amd)* → Co(CH3NC(CH3)NCH2)* + H*", "times": "2", "rev-vdW-DF2": [0.05, 0.8, 5.6, 6.9, 7.8], "r²SCAN+rVV10": [-0.08, 0.77, 6.0, 7.2, 8.0], "optB88-vdW": [0.08, 0.88, 4.8, 6.2, 7.2], "RPBE": [0.21, 0.88, 4.9, 6.3, 7.2], "bonds_at_the_saddle": "C–H 1.61 Å", "log10_prefactor": 14.0}, {"step": "Co(CH3NC(CH3)NCH2)* → Co* + CH3NC(CH3)NCH2*", "times": "2", "rev-vdW-DF2": [-0.69, 0.28, 10.5, 11.0, 11.3], "r²SCAN+rVV10": [-0.72, 0.27, 10.6, 11.0, 11.4], "optB88-vdW": [-0.71, 0.34, 9.9, 10.5, 10.9], "RPBE": [-0.81, 0.23, 11.0, 11.4, 11.7], "bonds_at_the_saddle": "Co–C 2.19 Å", "log10_prefactor": 13.4}, {"step": "Co* + Me-amd* → Co(Me-amd)*", "rev-vdW-DF2": [0.48, 0.96, 2.8, 4.5, 5.7], "r²SCAN+rVV10": [0.48, 0.96, 2.8, 4.5, 5.7], "optB88-vdW": [0.5, 0.99, 2.5, 4.3, 5.5], "RPBE": [0.55, 1.14, 0.9, 2.9, 4.4], "bonds_at_the_saddle": "Co–N 2.36 Å", "log10_prefactor": 13.0}, {"step": "CH3NC(CH3)NCH2* → CH3NC(CH3)NCH* + H*", "times": "2", "rev-vdW-DF2": [0.51, 0.9, 5.1, 6.5, 7.5], "r²SCAN+rVV10": [0.47, 0.87, 5.4, 6.8, 7.7], "optB88-vdW": [0.52, 0.99, 4.2, 5.7, 6.9], "RPBE": [0.68, 1.03, 3.7, 5.4, 6.6], "bonds_at_the_saddle": "C–H 1.69 Å", "log10_prefactor": 14.4}, {"step": "CH3NC(CH3)NCH* → CH3CNCH* + CH3N*", "times": "2", "rev-vdW-DF2": [-0.24, 0.86, 4.4, 5.9, 6.9], "r²SCAN+rVV10": [-0.44, 0.81, 4.9, 6.3, 7.3], "optB88-vdW": [-0.2, 0.95, 3.5, 5.1, 6.3], "RPBE": [-0.31, 1.11, 1.7, 3.7, 5.0], "bonds_at_the_saddle": "C–N 2.01 Å", "log10_prefactor": 13.5}, {"step": "CH3CNCH* → CH2CNCH* + H*", "times": "2", "rev-vdW-DF2": [0.28, 0.63, 7.3, 8.2, 8.9], "r²SCAN+rVV10": [0.24, 0.66, 7.0, 8.0, 8.7], "optB88-vdW": [0.33, 0.74, 6.1, 7.3, 8.1], "RPBE": [0.56, 0.92, 4.2, 5.7, 6.7], "bonds_at_the_saddle": "C–H 1.58 Å", "log10_prefactor": 13.8}, {"step": "CH2CNCH* → CH2CN* + CH*", "times": "2", "rev-vdW-DF2": [-0.04, 1.17, 1.3, 3.4, 4.9], "r²SCAN+rVV10": [-0.05, 1.26, 0.4, 2.6, 4.2], "optB88-vdW": [-0.16, 1.05, 2.5, 4.4, 5.8], "RPBE": [-0.16, 1.05, 2.5, 4.4, 5.8], "bonds_at_the_saddle": "C–N 2.25 Å", "log10_prefactor": 13.7}, {"step": "CH2CN* → CHCN* + H*", "times": "2", "rev-vdW-DF2": [0.22, 0.67, 7.5, 8.5, 9.2], "r²SCAN+rVV10": [-0.17, 0.48, 9.5, 10.2, 10.7], "optB88-vdW": [0.36, 0.86, 5.5, 6.8, 7.8], "RPBE": [0.29, 0.81, 6.0, 7.3, 8.2], "bonds_at_the_saddle": "C–H 1.75 Å", "log10_prefactor": 14.4}, {"step": "CH3N* → CH2N* + H*", "times": "2", "rev-vdW-DF2": [0.74, 1.23, 0.5, 2.5, 3.9], "r²SCAN+rVV10": [0.7, 1.28, -0.1, 2.0, 3.5], "optB88-vdW": [0.77, 1.26, 0.1, 2.2, 3.6], "RPBE": [0.79, 1.41, -1.4, 0.9, 2.5], "bonds_at_the_saddle": "C–H 1.68 Å", "log10_prefactor": 13.3}, {"step": "CH2N* → HCN* + H*", "times": "2", "rev-vdW-DF2": [0.41, 1.13, 2.2, 4.1, 5.4], "r²SCAN+rVV10": [0.16, 1.13, 2.2, 4.1, 5.4], "optB88-vdW": [0.5, 1.18, 1.7, 3.6, 5.0], "RPBE": [0.56, 1.18, 1.7, 3.7, 5.0], "bonds_at_the_saddle": "C–H 1.62 Å", "log10_prefactor": 14.1}, {"step": "HCN* → HCN(g)", "times": "2", "rev-vdW-DF2": [1.46, 1.46, 2.2, 4.8, 6.6], "r²SCAN+rVV10": [1.75, 1.75, -0.9, 2.2, 4.4], "optB88-vdW": [1.39, 1.39, 3.0, 5.4, 7.1], "RPBE": [0.78, 0.78, 9.4, 10.7, 11.7], "log10_prefactor": 17.6}, {"step": "Co* → Co(s)", "reaction_energy_eV": {"rev-vdW-DF2": 1.18, "r²SCAN+rVV10": 1.08, "optB88-vdW": 1.07, "RPBE": 1.26}}, {"step": "CH* + H* → CH2*", "rev-vdW-DF2": [-0.41, 0.88, 4.1, 5.7, 6.9], "r²SCAN+rVV10": [-0.22, 1.2, 0.8, 3.0, 4.6], "optB88-vdW": [-0.49, 0.8, 5.0, 6.5, 7.5], "RPBE": [-0.45, 0.85, 4.4, 6.0, 7.1], "bonds_at_the_saddle": "C–H 1.68 Å", "log10_prefactor": 13.5}, {"step": "CH2* + CH* → CH2CH*", "rev-vdW-DF2": [0.04, 1.2, 0.1, 2.3, 3.9], "r²SCAN+rVV10": [0.27, 1.44, -2.5, 0.2, 2.1], "optB88-vdW": [0.04, 1.18, 0.2, 2.5, 4.0], "RPBE": [0.04, 1.23, -0.3, 2.0, 3.6], "bonds_at_the_saddle": "C–C 2.06 Å", "log10_prefactor": 12.9}, {"step": "CH2CH* → C2H2* + H*", "rev-vdW-DF2": [0.11, 0.73, 6.2, 7.4, 8.2], "r²SCAN+rVV10": [-0.11, 0.63, 7.3, 8.2, 8.9], "optB88-vdW": [0.18, 0.81, 5.3, 6.6, 7.5], "RPBE": [0.22, 0.8, 5.4, 6.7, 7.6], "bonds_at_the_saddle": "C–H 1.45 Å", "log10_prefactor": 13.8}, {"step": "C2H2* → C2H2(g)", "rev-vdW-DF2": [2.65, 2.65, -10.1, -5.3, -2.0], "r²SCAN+rVV10": [3.03, 3.03, -14.1, -8.6, -4.8], "optB88-vdW": [2.56, 2.56, -9.1, -4.5, -1.3], "RPBE": [2.01, 2.01, -3.2, 0.3, 2.8], "log10_prefactor": 18.0}, {"step": "2 H* → H2*", "times": "6", "rev-vdW-DF2": [0.13, 0.34, 10.7, 11.4, 11.8], "r²SCAN+rVV10": [0.29, 0.49, 9.2, 10.1, 10.7], "optB88-vdW": [0.09, 0.34, 10.7, 11.4, 11.8], "RPBE": [0.07, 0.31, 11.1, 11.7, 12.1], "bonds_at_the_saddle": "H–H 1.38 Å", "log10_prefactor": 14.4}, {"step": "H2* → H2(g)", "times": "6", "rev-vdW-DF2": [0.39, 0.39, 11.3, 11.8, 12.2], "r²SCAN+rVV10": [0.52, 0.52, 9.9, 10.7, 11.2], "optB88-vdW": [0.36, 0.36, 11.6, 12.1, 12.4], "RPBE": [0.22, 0.22, 13.0, 13.1, 13.1], "log10_prefactor": 15.3}]}, {"dose": "H2", "sum": "2 CHCN* + 2 H2(g) → C2H4(g) + 2 HCN(g)", "steps": [{"step": "CHCN* → CN* + CH*", "times": "2", "rev-vdW-DF2": [0.31, 1.22, 0.4, 2.6, 4.1], "r²SCAN+rVV10": [0.13, 1.36, -1.1, 1.3, 3.1], "optB88-vdW": [0.3, 1.19, 0.7, 2.8, 4.3], "RPBE": [0.24, 1.2, 0.6, 2.7, 4.3], "bonds_at_the_saddle": "C–C 2.38 Å", "log10_prefactor": 13.3}, {"step": "H2(g) → H2*", "times": "2", "rev-vdW-DF2": [-0.39, 0.0, 5.8, 5.7, 5.7], "r²SCAN+rVV10": [-0.52, 0.0, 5.8, 5.7, 5.7], "optB88-vdW": [-0.36, 0.0, 5.8, 5.7, 5.7], "RPBE": [-0.22, 0.0, 5.7, 5.5, 5.3]}, {"step": "H2* → 2 H*", "times": "2", "rev-vdW-DF2": [-0.13, 0.21, 12.0, 12.3, 12.5], "r²SCAN+rVV10": [-0.29, 0.2, 12.2, 12.5, 12.7], "optB88-vdW": [-0.09, 0.25, 11.7, 12.0, 12.3], "RPBE": [-0.07, 0.24, 11.8, 12.1, 12.3], "bonds_at_the_saddle": "H–H 1.38 Å", "log10_prefactor": 14.2}, {"step": "CN* + H* → HCN*", "times": "2", "rev-vdW-DF2": [-0.37, 0.52, 7.4, 8.3, 9.0], "r²SCAN+rVV10": [-0.22, 0.87, 3.7, 5.3, 6.4], "optB88-vdW": [-0.38, 0.52, 7.4, 8.3, 9.0], "RPBE": [-0.41, 0.55, 7.1, 8.1, 8.8], "bonds_at_the_saddle": "C–H 1.75 Å", "log10_prefactor": 12.9}, {"step": "HCN* → HCN(g)", "times": "2", "values": "as above"}, {"step": "CH* + H* → CH2*", "values": "as above"}, {"step": "CH2* + CH* → CH2CH*", "values": "as above"}, {"step": "CH2CH* + H* → C2H4*", "rev-vdW-DF2": [-0.28, 0.79, 4.6, 6.1, 7.1], "r²SCAN+rVV10": [-0.17, 0.72, 5.4, 6.7, 7.6], "optB88-vdW": [-0.41, 0.9, 3.5, 5.1, 6.3], "RPBE": [-0.44, 0.85, 4.0, 5.5, 6.6], "bonds_at_the_saddle": "C–H 1.46 Å", "log10_prefactor": 13.0}, {"step": "C2H4* → C2H4(g)", "rev-vdW-DF2": [1.42, 1.42, 2.6, 5.1, 6.8], "r²SCAN+rVV10": [1.61, 1.61, 0.6, 3.5, 5.4], "optB88-vdW": [1.48, 1.48, 1.9, 4.5, 6.3], "RPBE": [0.85, 0.85, 8.7, 10.1, 11.1], "log10_prefactor": 17.6}]}]}, "competing_reactions": {"fastest_steps_of_each_reactant_and_ligand": {"Co(Me-amd)2*": [{"step": "Co(Me-amd)2* → Co(Me-amd)* + Me-amd*", "values": "as above"}, {"step": "Co(Me-amd)2* → Co(CH3NC(CH3)NCH2)(Me-amd)* + H*", "rev-vdW-DF2": [-0.41, 0.98, 3.7, 5.3, 6.5], "r²SCAN+rVV10": [-0.5, 0.92, 4.4, 5.9, 7.0], "optB88-vdW": [-0.39, 1.15, 1.9, 3.9, 5.3], "RPBE": [-0.8, 1.04, 3.1, 4.8, 6.1], "bonds_at_the_saddle": "C–H 1.47 Å", "log10_prefactor": 14.0}, {"step": "Co(Me-amd)2* + H* → Co(Me-amd)* + HMe-amd*", "note": "Its top is the highest of several saddles.", "rev-vdW-DF2": [-2.24, 1.08, 2.1, 4.1, 5.5], "r²SCAN+rVV10": [-2.14, 1.28, 0.0, 2.3, 4.0], "optB88-vdW": [-2.19, 1.12, 1.7, 3.7, 5.2], "RPBE": [-2.82, 1.01, 2.8, 4.7, 6.0], "bonds_at_the_saddle": "Co–N 1.92 Å, N–H 1.41 Å", "log10_prefactor": 13.6}, {"step": "Co(Me-amd)2* → Co(Me-amd)2(g)", "rev-vdW-DF2": [3.51, 3.51, -11.8, -5.4, -1.0], "r²SCAN+rVV10": [3.77, 3.77, -14.6, -7.7, -2.9], "optB88-vdW": [3.5, 3.5, -11.7, -5.3, -0.9], "RPBE": [0.51, 0.51, 13.0, 13.1, 13.1], "log10_prefactor": 25.5}], "Si2Cl6*": [{"step": "Si2Cl6* → Si2Cl6(g)", "rev-vdW-DF2": [0.58, 0.58, 11.5, 12.4, 12.9], "r²SCAN+rVV10": [0.68, 0.68, 10.5, 11.5, 12.2], "optB88-vdW": [0.75, 0.75, 9.7, 10.9, 11.7], "RPBE": [-0.61, 0.0, 13.0, 13.1, 13.1], "log10_prefactor": 17.5}, {"step": "Si2Cl6* → SiCl2SiCl3* + Cl*", "note": "Its top is the highest of several saddles.", "rev-vdW-DF2": [-1.22, 0.36, 8.4, 9.0, 9.5], "r²SCAN+rVV10": [-1.34, 0.43, 7.6, 8.4, 8.9], "optB88-vdW": [-1.11, 0.42, 7.8, 8.5, 9.1], "RPBE": [-0.83, 0.66, 5.2, 6.4, 7.2], "bonds_at_the_saddle": "Cl–Si 2.17 Å", "log10_prefactor": 12.2}, {"step": "Si2Cl6* → 2 SiCl3*", "note": "Its top is the highest of several saddles.", "rev-vdW-DF2": [-1.6, 0.36, 8.3, 9.0, 9.4], "r²SCAN+rVV10": [-1.75, 0.44, 7.5, 8.3, 8.8], "optB88-vdW": [-1.42, 0.42, 7.7, 8.4, 9.0], "RPBE": [-1.22, 0.67, 5.0, 6.2, 7.1], "bonds_at_the_saddle": "Si–Si 2.40 Å", "log10_prefactor": 12.1}], "H2*": [{"step": "H2* → 2 H*", "values": "as above"}, {"step": "H2* → H2(g)", "values": "as above"}], "Me-amd*": [{"step": "Me-amd* → CH3CNCH3* + CH3N*", "rev-vdW-DF2": [-0.64, 0.71, 5.5, 6.7, 7.5], "r²SCAN+rVV10": [-0.71, 0.72, 5.4, 6.6, 7.4], "optB88-vdW": [-0.73, 0.75, 5.1, 6.4, 7.3], "RPBE": [-0.65, 1.02, 2.2, 4.0, 5.2], "bonds_at_the_saddle": "C–N 1.80 Å", "log10_prefactor": 12.9}, {"step": "Me-amd* → CH3NC(CH3)NCH2* + H*", "rev-vdW-DF2": [-0.16, 0.96, 3.7, 5.2, 6.3], "r²SCAN+rVV10": [-0.31, 0.91, 4.3, 5.7, 6.7], "optB88-vdW": [-0.14, 1.04, 2.9, 4.6, 5.7], "RPBE": [-0.05, 1.08, 2.5, 4.2, 5.4], "bonds_at_the_saddle": "C–H 1.56 Å", "log10_prefactor": 13.7}]}, "the_precursor_alone": {"about": "One dose and purge of the precursor on the clean face at 400 °C, in rev-vdW-DF2's simulation.", "gases_given_off_less_taken_up_per_nm2": {"H2(g)": 21, "HCN(g)": 10, "C2H2(g)": 4.0, "Co(Me-amd)2(g)": -3.6, "CH3CHNCH3(g)": 0.11}, "left_on_each_nm2": {"Si*": 5.1, "CHCN*": 4.1, "Co*": 4.0, "C2*": 1.1, "N*": 0.065}, "one_of_its_routes": "Co(Me-amd)2(g) → Co* + C2H2(g) + 2 CHCN* + 2 HCN(g) + 6 H2(g)", "steps": [{"step": "Co(Me-amd)2(g) → Co(Me-amd)2*", "values": "as above"}, {"step": "Co(Me-amd)2* → Co(Me-amd)* + Me-amd*", "values": "as above"}, {"step": "Co(Me-amd)* → Co(CH3NC(CH3)NCH2)* + H*", "values": "as above"}, {"step": "Co(CH3NC(CH3)NCH2)* → Co* + CH3NC(CH3)NCH2*", "values": "as above"}, {"step": "CH3NC(CH3)NCH2* → CH3NC(CH3)NCH* + H*", "values": "as above"}, {"step": "Me-amd* → CH3CNCH3* + CH3N*", "values": "as above"}, {"step": "CH3NC(CH3)NCH* → CH3CNCH* + CH3N*", "values": "as above"}, {"step": "CH3CNCH3* → CH3CNCH2* + H*", "rev-vdW-DF2": [0.4, 1.13, 1.8, 3.7, 5.0], "r²SCAN+rVV10": [0.26, 1.1, 2.1, 3.9, 5.2], "optB88-vdW": [0.48, 1.23, 0.7, 2.8, 4.2], "RPBE": [0.57, 1.31, -0.2, 2.0, 3.6], "bonds_at_the_saddle": "C–H 1.58 Å", "log10_prefactor": 13.6}, {"step": "CH3CNCH2* → CH3CNCH* + H*", "rev-vdW-DF2": [0.36, 0.89, 5.0, 6.4, 7.5], "r²SCAN+rVV10": [0.16, 0.89, 5.0, 6.5, 7.5], "optB88-vdW": [0.43, 1.0, 3.9, 5.5, 6.6], "RPBE": [0.4, 1.08, 3.0, 4.8, 6.1], "bonds_at_the_saddle": "C–H 1.71 Å", "log10_prefactor": 14.3}, {"step": "CH3CNCH* → CH2CNCH* + H*", "times": "2", "values": "as above"}, {"step": "CH2CNCH* → CH2CN* + CH*", "times": "2", "values": "as above"}, {"step": "CH2CN* → CHCN* + H*", "times": "2", "values": "as above"}, {"step": "CH3N* → CH2N* + H*", "times": "2", "values": "as above"}, {"step": "CH2N* → HCN* + H*", "times": "2", "values": "as above"}, {"step": "HCN* → HCN(g)", "times": "2", "values": "as above"}, {"step": "2 CH* → C2H2*", "rev-vdW-DF2": [-0.26, 1.56, -3.1, -0.2, 1.8], "r²SCAN+rVV10": [-0.06, 1.95, -7.2, -3.6, -1.1], "optB88-vdW": [-0.27, 1.45, -2.0, 0.7, 2.6], "RPBE": [-0.19, 1.65, -4.1, -1.0, 1.1], "bonds_at_the_saddle": "C–C 2.54 Å", "log10_prefactor": 13.5}, {"step": "C2H2* → C2H2(g)", "values": "as above"}, {"step": "2 H* → H2*", "times": "6", "values": "as above"}, {"step": "H2* → H2(g)", "times": "6", "values": "as above"}]}, "by_thermodynamics": {"about": "Each reactant's most favourable overall reaction by itself or with the film, whatever its rate, among the calculated solids and this network's gases, by rev-vdW-DF2's free energy at 300 °C.", "Co(Me-amd)2": {"reaction": "12 CoSi2(s) + Co(Me-amd)2(g) → Si3N4(s) + 13 CoSi(s) + 8 SiC(s) + 9 H2(g)", "electronic energy, and free energy at 200, 300 and 400 °C with each gas at 1 bar, in eV": {"rev-vdW-DF2": [-10.96, -15.92, -16.57, -17.21], "r²SCAN+rVV10": [-11.09, -16.06, -16.7, -17.34], "optB88-vdW": [-11.5, -16.46, -17.11, -17.75], "RPBE": [-7.06, -12.03, -12.67, -13.31]}, "agreement": "The functionals agree on the sign at 300 °C, where they differ by up to 4.44 eV, or 28% of its mean size."}, "Si2Cl6": {"reaction": "Si2Cl6(g) → 1/2 Si(s) + 3/2 SiCl4(g)", "electronic energy, and free energy at 200, 300 and 400 °C with each gas at 1 bar, in eV": {"rev-vdW-DF2": [-0.11, -0.37, -0.41, -0.46], "r²SCAN+rVV10": [-0.16, -0.42, -0.46, -0.51], "optB88-vdW": [-0.07, -0.33, -0.38, -0.42], "RPBE": [-0.11, -0.38, -0.42, -0.47]}, "agreement": "The functionals agree on the sign at 300 °C, where they differ by up to 0.08 eV, or 19% of its mean size."}, "H2": "none"}, "decomposition_in_the_gas": {"method": "Single points in Gaussian bases in our DFT code, on PBE0-D3(BJ) structures, for the single steps that a search with the learned potential OrbMol-v2 found likeliest. Saddles have transition-state theory's rates, and bonds that break without one a ceiling, from rejoining at every collision. The rates are for 10 Pa of the vapour in 100 Pa of N2, and are forward ones alone, so less is lost where the products rejoin. Surfaces, chains and routes of several steps aren't counted, and can be far faster. Against 5 measured rates of silanes' and aluminium alkyls' eliminations at high pressure, the rates were off by a mean factor of 18.1 in ωB97M-V, 19.8 in PBE0-D3(BJ) and 86.0 in r²SCAN-D4. As free-energy barriers, in ωB97M-V, 8 differences between them of over 0.2 eV (0.68 on average) were 29% off, and 100% had the right sign. So ωB97M-V missed our pass mark (tenfold, with differences under 50% off and 85% right in sign). No transition metal's rate was checked, nor the slowing at low pressure. These rates aren't in the simulation.", "Co(Me-amd)2": {"fastest_at_400_°C": "Co(Me-amd)2 → CoH(Me-amd) + CH3NC(CH3)NCH2", "log10 of a ceiling on the calculated channels' forward rate per second at 200, 300 and 400 °C": {"ωB97M-V": [-8.4, -3.3, 0.2], "PBE0-D3(BJ)": [-9.8, -4.4, -0.7], "r²SCAN-D4": [-8.3, -3.6, -0.1], "ωB97M(2)": [-9.2, -4.0, -0.3]}}, "Si2Cl6": {"fastest_at_400_°C": "Si2Cl6 → SiCl4 + SiCl2", "log10 of the calculated channels' forward rate per second at 200, 300 and 400 °C": {"ωB97M-V": [-7.2, -3.5, -1.0], "PBE0-D3(BJ)": [-7.7, -3.9, -1.3], "r²SCAN-D4": [-7.7, -4.0, -1.3], "ωB97M(2)": [-8.3, -4.4, -1.7], "CCSD(T)": [-8.8, -4.8, -2.1]}}, "H2": {"fastest_at_400_°C": "H2 → 2 H", "log10 of a ceiling on the calculated channels' forward rate per second at 200, 300 and 400 °C": {"ωB97M-V": [-39.8, -31.6, -25.8], "PBE0-D3(BJ)": [-38.0, -30.1, -24.5], "r²SCAN-D4": [-39.4, -31.3, -25.6], "ωB97M(2)": [-39.8, -31.6, -25.8], "CCSD(T)": [-40.2, -31.9, -26.1]}}}}, "simulated_growth": {"about": "Simulated every 25 °C. Growth is the metal's atoms a nm² in the last cycle, and counts from 0.15. It's unlimited, as in chemical vapour deposition, if it's over 30 or if a dose of the precursor by itself still deposits over a quarter as much after 200 to 1,900 s of it, on the shared steps, which lack any traps or routes that this cycle's add. That deposit may then still be changing, by tenfold or more. What one reactant deposits otherwise is named at about that share, and etching is a net loss of the metal. Such rates assume an endless supply of gas. Self-limited growth needn't be saturated, since the cycle may clear the residues that stop a reactant by itself. A window is where growth is self-limited, the metal's share of the deposit is within 9 at.% of the film's, the precursor doesn't go on depositing with its residues, and no foreign solid is named. One is named only if it's favoured at the end of every dose (in unlimited growth, of the precursor's), among the elements and the incomplete set of compounds, nearly all binary, that were calculated. The face also has to hold over one atom a nm² of each of its foreign elements, even if only in whole ligands, so a solid may be favoured within a window too. Of several, the one that gains most for each of its atoms is named, though another may be more stable. Wherever growth passed those tests as self-limited, up to five cycles were also run with the precursor's dose 100 times as long, and likewise with that of any co-reactant with Al or Zn. The precursor's part of a deposit is its metal, and that co-reactant's is all the rest. Unless that part was then under 4.5 atoms a nm², or under 7.5 times the usual growth, whole runs followed with the dose 10 and 100 times as long, and one that swings gives its mean. A rise from one length to the next is steep if each usual dose's length adds over 0.15 atoms a nm², and over a quarter of the usual growth. Growth doesn't count as self-limited where that part passes 45 atoms a nm² (80 for the precursor on a metal, with a co-reactant of Si or B, or with one of Al or Zn where the precursor alone deposits under 0.15) with or after a steep rise, even if it then levels off. Where the hundredfold dose gave under 45, but over 13.5 and over 22.5 times the usual growth, a dose 1,000 times as long was run too, which counts only if its own rise is steep. All those runs start from the clean face, which a longer dose can poison sooner, so a rise can be missed. The amounts are given up to 400 °C, and not for the further runs. All four functionals put every checked deposition from a halide, a carbonyl or RuO4 too far uphill, by about half of its enthalpy's mean size, so a lack of growth, or etching, may be false even where they agree.", "doubt": "The precursor's carbon has no sink in the model's main runs, so any that stays shuts the face, and limits the growth by assumption. A lack of deposition by the precursor alone, or a window's upper end, is therefore no sign that it's stable. In the other limit, if its carbon can also become graphite with no barrier, which may be too easy, the precursor alone first goes on depositing at 350 °C in rev-vdW-DF2. Only bare C atoms and chains become graphite, so any other fragments can jam the face, and delay that by over 100 K. Each functional takes free Co(Me-amd)2 at its own lowest spin, with 1 unpaired electron in rev-vdW-DF2, but 3 in r²SCAN+rVV10. On the face they all began from rev-vdW-DF2's spin, so one that favours another may bind it too weakly, by up to several tenths of an eV.", "rev-vdW-DF2": {"outcomes": {"50 °C": "no growth of CoSi2, with solid C favoured", "75 °C": "no growth of CoSi2, with solid Si3N4 favoured", "100 to 125 °C": "no growth of CoSi2, with solid C favoured", "150 °C": "no growth of CoSi2, with solid Si3N4 favoured", "175 to 200 °C": "self-limited growth, off the film's composition, with solid Si3N4 favoured", "225 °C": "self-limited growth, off the film's composition, with solid C favoured", "250 °C": "self-limited growth, off the film's composition, with solid Si3N4 favoured", "275 to 650 °C": "self-limited growth, off the film's composition"}, "°C": [100, 150, 200, 250, 300, 350, 400], "Co in a cycle": [0, 0.092, 0.56, 1.8, 2.7, 2.8, 3.0], "Si in a cycle": [0, 0.092, 0.56, 1.8, 0, 0, 0.028], "Co from the precursor alone, with no sink for its carbon": [0, 0, 0, 0, 0, 0.021, 0], "Co from the precursor alone, if its residues can form solids, and its carbon graphite, with no barrier": [0, 0, 0, 0, 0, 2.0, 3.4], "still_changing_in_the_last_cycle": "150 °C", "earlier_cycles_that_did_grow_where_the_last_doesn't,_if_ten_or_more": {"125 °C": 23, "150 °C": 26}, "C left in broken ligands by its first dose": [22, 21, 23, 23, 23, 22, 10], "at_150_°C_where_the_cycles_give_no_growth": {"left_on_each_nm2": {"Co*": 5.0, "CHCN*": 4.7, "CoCl*": 3.9, "Cl*": 0.96}, "most_limiting_step": "Cl* + H* → HCl*, in the dose and purge of H2. Its barrier on the bare face is 1.17 eV. Made ten times faster both ways, it raises the growth a few cycles later from 0.066 to 0.16, the most of 21 tried that pile up no residue. Over the last 20 of 200 more cycles the mean growth is 0.16 with that haste, and 0.031 without."}}, "r²SCAN+rVV10": {"outcomes": {"50 °C": "no growth of CoSi2, with solid C favoured", "75 to 225 °C": "no growth of CoSi2, with solid Si3N4 favoured", "250 to 375 °C": "self-limited growth, off the film's composition, with solid Si3N4 favoured", "400 to 550 °C": "self-limited growth, off the film's composition", "575 to 650 °C": "self-limited growth, off the film's composition; a dose converts or removes nearly all of the main solid within reach, so the amounts may depend on that assumed depth"}, "°C": [100, 150, 200, 250, 300, 350, 400], "Co in a cycle": [0, 0, 0.043, 0.36, 1.4, 2.1, 2.3], "Si in a cycle": [0, 0, 0.043, 0.36, 1.4, 2.1, 2.3], "Co from the precursor alone, with no sink for its carbon": [0, 0.0098, 0, 0, 0, 0, 0], "Co from the precursor alone, if its residues can form solids, and its carbon graphite, with no barrier": [0, 0.0098, 0, 0, 0, 0, 0.0099], "still_changing_in_the_last_cycle": "125 to 150 and 500 °C", "C left in broken ligands by its first dose": [26, 24, 21, 24, 22, 20, 17], "at_225_°C_where_the_cycles_give_no_growth": {"left_on_each_nm2": {"NH*": 6.7, "SiCl*": 6.2, "Co*": 4.7, "CHCN*": 0.83}, "most_limiting_step": "H* + N* → NH*, in the dose and purge of H2. Its barrier on the bare face is 0.95 eV. Made ten times faster both ways, it raises the growth a few cycles later from 0.14 to 0.35, the most of 25 tried that pile up no residue. Over the last 20 of 200 more cycles the mean growth is 0.26 with that haste, and 0.14 without."}}, "optB88-vdW": {"outcomes": {"50 °C": "no growth of CoSi2, with solid C favoured", "75 to 150 °C": "no growth of CoSi2, with solid Si3N4 favoured", "175 to 200 °C": "self-limited growth, off the film's composition, with solid Si3N4 favoured", "225 to 250 °C": "self-limited growth, off the film's composition, with solid C favoured", "275 to 650 °C": "self-limited growth, off the film's composition"}, "°C": [100, 150, 200, 250, 300, 350, 400], "Co in a cycle": [0.0082, 0.1, 0.74, 2.1, 2.7, 2.9, 4.9], "Si in a cycle": [0, 0.1, 0.74, 0, 0, 0.028, 0.18], "Co from the precursor alone, with no sink for its carbon": [0.0058, 0.022, 0, 0, 0, 0.015, 0], "Co from the precursor alone, if its residues can form solids, and its carbon graphite, with no barrier": [0.0058, 0.022, 0, 0, 0.0051, 3.0, 5.6], "still_changing_in_the_last_cycle": "150 °C", "earlier_cycles_that_did_grow_where_the_last_doesn't,_if_ten_or_more": {"150 °C": 12}, "C left in broken ligands by its first dose": [23, 22, 20, 22, 23, 18, 6.2], "at_150_°C_where_the_cycles_give_no_growth": {"left_on_each_nm2": {"Co*": 5.0, "CHCN*": 3.7, "CoCl*": 3.2, "Cl*": 1.6}, "most_limiting_step": "Cl* + H* → HCl*, in the dose and purge of H2. Its barrier on the bare face is 1.15 eV. Made ten times faster both ways, it raises the growth a few cycles later from 0.084 to 0.19, the most of 32 tried that pile up no residue. Over the last 20 of 200 more cycles the mean growth is 0.18 with that haste, and 0.058 without."}}, "RPBE": {"outcomes": {"50 to 650 °C": "no growth of CoSi2"}, "°C": [100, 150, 200, 250, 300, 350, 400], "Co in a cycle": [0, 0, 0, 0, 0, 0, 0], "Si in a cycle": [0, 0, 0, 0, 0, 0, 0], "Co from the precursor alone, with no sink for its carbon": [0, 0, 0, 0, 0, 0, "etches all within reach"], "Co from the precursor alone, if its residues can form solids, and its carbon graphite, with no barrier": [0, 0, 0, 0, 0, 0, 0], "where_the_film_loses_almost_only_Si,_which_can't_last": "450 to 650 °C", "C left in broken ligands by its first dose": [0, 0, 0, 0, 0, 0, 0], "at_400_°C_where_the_cycles_give_no_growth": {"left_on_each_nm2": {"Si*": 10, "Co*": 4.6}}}, "rev-vdW-DF2, if every adsorbate crowds every other": {"50 °C": "no growth of CoSi2, with solid Si3N4 favoured", "75 to 150 °C": "no growth of CoSi2, with solid C favoured", "175 °C": "no growth of CoSi2, with solid Si3N4 favoured", "200 to 650 °C": "no growth of CoSi2"}, "rev-vdW-DF2, if a metal atom can join or leave the film with one halogen, as at a kink": {"50 °C": "no growth of CoSi2, with solid C favoured", "75 °C": "no growth of CoSi2, with solid Si3N4 favoured", "100 to 125 °C": "no growth of CoSi2, with solid C favoured", "150 °C": "no growth of CoSi2, with solid Si3N4 favoured", "175 to 200 °C": "self-limited growth, off the film's composition, with solid Si3N4 favoured", "225 °C": "self-limited growth, off the film's composition, with solid C favoured", "250 °C": "self-limited growth, off the film's composition, with solid Si3N4 favoured", "275 to 650 °C": "self-limited growth, off the film's composition"}}, "one_simulated_cycle": {"about": "Cycle 100 of rev-vdW-DF2's simulation at 300 °C, on each nm². Only the largest amounts are given.", "doses": [{"dose": "Co(Me-amd)2", "gases_given_off_less_taken_up": {"H2(g)": 16, "HCN(g)": 6.0, "Co(Me-amd)2(g)": -2.7, "C2H2(g)": 2.4}, "left_after_its_purge": {"CHCN*": 5.4, "Co*": 5.0, "CoCl*": 5.0, "N*": 0.12, "C2*": 0.05}, "change_in_solids": {"Co(s)": 2.7}}, {"dose": "Si2Cl6", "gases_given_off_less_taken_up": {"HCN(g)": 0.088}, "left_after_its_purge": {"CHCN*": 5.3, "Co*": 5.0, "CoCl*": 5.0, "N*": 0.12, "C2*": 0.094}, "change_in_solids": {}}, {"dose": "H2", "gases_given_off_less_taken_up": {"H2(g)": -6.4, "HCN(g)": 4.8, "C2H4(g)": 2.7, "CH4(g)": 0.57}, "left_after_its_purge": {"Co*": 5.0, "CoCl*": 5.0, "N*": 0.58, "NH*": 0.065}, "change_in_solids": {}}]}, "simulated_window_up_to_400_°C": {"rev-vdW-DF2": "none", "r²SCAN+rVV10": "none", "optB88-vdW": "none", "RPBE": "none", "agreement": "No functional has one.", "rev-vdW-DF2, if every adsorbate crowds every other": "none", "rev-vdW-DF2, if a metal atom can join or leave the film with one halogen, as at a kink": "none", "self-limited growth, without the window's other conditions": {"rev-vdW-DF2": "175 to 400 °C", "r²SCAN+rVV10": "250 to 400 °C", "optB88-vdW": "175 to 400 °C", "RPBE": "none"}}}